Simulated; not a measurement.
{"material": "amorphous Mg₂Ta₂O₇ on SiGe", "family": "amorphous insulators on silicon, germanium and other cubic channels", "design": {"channel": "SiGe", "host": "Mg", "guest": "Ta", "share": 0.5, "nitrogen": 0}, "what": "one periodic stack of amorphous Mg₂Ta₂O₇ and SiGe(001), with two interfaces", "formula": "Mg22Ta22Ge44O93Si44", "method": "A stack is periodic, with two abrupt interfaces on SiGe(001), and has no native oxide, interlayer, hydrogen or fixed charge. The insulator has just enough extra anions to take the electrons of the faces' cut bonds. The channel is an unstrained, ordered cell of eight atoms, and not a random alloy. The insulator was melted and quenched between the faces by the learned potential PET-MAD, with every mass set to 25 u, under restraints that keep the channel whole, its back bonds free of anions, the anions apart and the film unpolarised. Then r²SCAN relaxed it for up to about eight steps at one k-point, with the channel's inner planes held, and lined up the two sides by the potentials at their atoms. The insulator's edges are medians over 6 cells of the glass alone, which PET-MAD quenched and r²SCAN relaxed. They are from PBE0 with 1/ε∞ of exact exchange, in one snapshot of PET-MAD's zero-point and 300 K vibrations. The channel's edges are HSE06's at r²SCAN's lattice, with the valence edge raised as spin–orbit coupling raises r²SCAN's. The code is our DFT code, but for the channel's lattice and spin–orbit shift and the glass's ε∞, which are VASP's.", "check_against_measurements": {"summary": "This method failed its check, against internal photoemission from one group on 12 channels and photoemission from seven groups on silicon. Between channels, a change in the insulator's conduction edge over the channel's valence edge was 0.68 eV off (root mean square), where 0.5 was allowed and predicting no change gives 0.70. A change of insulator was 0.69 eV off for electrons, against 0.64, and 0.87 for holes, against 0.92. Without silica, both were about twice as far off as predicting no change. Against internal photoemission, the conduction edges of insulators other than silica lay 0.5 eV too low on silicon, on average, and 0.5 eV too high on germanium. Barriers for holes were 0.7 eV too high on average, and Al₂O₃'s and HfO₂'s on silicon 0.9 to 2.3 eV too high. Nine of the alloy channels weren't compared, SiGe among them. The channel's gap, which the barrier for electrons subtracts, is unchecked, as are the density, the permittivity and the bonds.", "properties": {}}, "caveats": ["The potential feels no long-range field, and it sets where the ions near the interface end up, and so the interface's dipole. Melting eight pairs again in r²SCAN moved their mean barriers by up to 0.7 eV, and the standard errors leave that out.", "A stack has a gap if r²SCAN gives it over 0.3 eV at its one k-point. The others are averaged in, and the mean is unsound if they are the majority.", "By our own rule, a cell is partly crystallised if its cations' strongest Bragg peak is over half a perfect crystal's. Glassy ones have 0.15 to 0.4 of it, and some lie between.", "The hybrid's gaps of these glasses can miss those of real films by about 2 eV either way. Silica's is 9.9 eV against a measured 8.9 (Afanas'ev and Stesmans, 2000)."], "this_stack": {"electron_barrier_ev": 2.34, "hole_barrier_ev": 3.071, "r2scan_gap_at_one_k_point_ev": 0.377}, "mean_of_all_stacks": {"electron_barrier_ev": 1.897, "hole_barrier_ev": 3.516, "percent_with_a_gap": 100.0}, "partly_crystallised": false, "strongest_bragg_peak_of_the_cations": 0.187, "mean_atom_of_the_channel_faces": {"bonds_to_insulator_anions": 1.938, "bonds_to_insulator_cations": 0.062, "bonds_along_the_face": 0.0, "share_with_under_four_bonds": 0.0}, "largest_force_left_ev_angstrom": 0.463, "quench_ps": 13.8, "structure_from_learned_potential": {"lattice_angstrom": [[11.106, 0.0, 0.0], [0.0, 11.106, 0.0], [0.0, 0.0, 30.366]], "sites_fractional": [["Si", 0.9662, 0.9721, 0.4571], ["Ge", 0.2728, 0.2529, 0.4552], ["Si", 0.9807, 0.4745, 0.4635], ["Ge", 0.2431, 0.777, 0.4671], ["Si", 0.4872, 0.9556, 0.4641], ["Ge", 0.7625, 0.2601, 0.4673], ["Si", 0.4729, 0.475, 0.4501], ["Ge", 0.7618, 0.7595, 0.4451], ["Si", 0.1174, 0.3687, 0.415], ["Ge", 0.3936, 0.1092, 0.4142], ["Si", 0.1137, 0.8762, 0.4121], ["Ge", 0.3631, 0.6312, 0.4147], ["Si", 0.6286, 0.3674, 0.4132], ["Ge", 0.8716, 0.1276, 0.4137], ["Si", 0.6093, 0.8694, 0.4071], ["Ge", 0.8883, 0.6107, 0.4103], ["Si", 0.0004, 0.2456, 0.3671], ["Ge", 0.247, 0.0004, 0.3679], ["Si", 0.0046, 0.7462, 0.3656], ["Ge", 0.2402, 0.4994, 0.3681], ["Si", 0.5058, 0.2457, 0.3669], ["Ge", 0.7432, 0.0025, 0.3667], ["Si", 0.4924, 0.7415, 0.3648], ["Ge", 0.7446, 0.4977, 0.3662], ["Si", 0.1223, 0.125, 0.32], ["Ge", 0.3778, 0.375, 0.32], ["Si", 0.1223, 0.625, 0.32], ["Ge", 0.3778, 0.875, 0.32], ["Si", 0.6223, 0.125, 0.32], ["Ge", 0.8778, 0.375, 0.32], ["Si", 0.6223, 0.625, 0.32], ["Ge", 0.8778, 0.875, 0.32], ["Si", 0.0027, 0.0, 0.2743], ["Ge", 0.2472, 0.25, 0.2743], ["Si", 0.0027, 0.5, 0.2743], ["Ge", 0.2472, 0.75, 0.2743], ["Si", 0.5027, 0.0, 0.2743], ["Ge", 0.7472, 0.25, 0.2743], ["Si", 0.5027, 0.5, 0.2743], ["Ge", 0.7472, 0.75, 0.2743], ["Si", 0.1223, 0.375, 0.2286], ["Ge", 0.3778, 0.125, 0.2286], ["Si", 0.1223, 0.875, 0.2286], ["Ge", 0.3778, 0.625, 0.2286], ["Si", 0.6223, 0.375, 0.2286], ["Ge", 0.8778, 0.125, 0.2286], ["Si", 0.6223, 0.875, 0.2286], ["Ge", 0.8778, 0.625, 0.2286], ["Si", 0.0027, 0.25, 0.1829], ["Ge", 0.2472, 0.0, 0.1829], ["Si", 0.0027, 0.75, 0.1829], ["Ge", 0.2472, 0.5, 0.1829], ["Si", 0.5027, 0.25, 0.1829], ["Ge", 0.7472, 0.0, 0.1829], ["Si", 0.5027, 0.75, 0.1829], ["Ge", 0.7472, 0.5, 0.1829], ["Si", 0.1223, 0.125, 0.1372], ["Ge", 0.3778, 0.375, 0.1372], ["Si", 0.1223, 0.625, 0.1372], ["Ge", 0.3778, 0.875, 0.1372], ["Si", 0.6223, 0.125, 0.1372], ["Ge", 0.8778, 0.375, 0.1372], ["Si", 0.6223, 0.625, 0.1372], ["Ge", 0.8778, 0.875, 0.1372], ["Si", 0.0056, 0.002, 0.0914], ["Ge", 0.2415, 0.2545, 0.09], ["Si", 0.0037, 0.5037, 0.0889], ["Ge", 0.2509, 0.7443, 0.0945], ["Si", 0.5067, 0.0036, 0.0903], ["Ge", 0.7486, 0.2476, 0.0885], ["Si", 0.5059, 0.5012, 0.089], ["Ge", 0.7466, 0.7534, 0.0877], ["Si", 0.1222, 0.3806, 0.0401], ["Ge", 0.3822, 0.1353, 0.0476], ["Si", 0.1321, 0.8721, 0.0516], ["Ge", 0.3772, 0.6321, 0.0456], ["Si", 0.6232, 0.3747, 0.0412], ["Ge", 0.8963, 0.1324, 0.0434], ["Si", 0.6286, 0.8899, 0.0404], ["Ge", 0.8875, 0.6358, 0.0419], ["Si", 0.9854, 0.2763, 0.9922], ["Ge", 0.2699, 0.9858, 0.0068], ["Si", 0.0301, 0.7583, 0.9998], ["Ge", 0.2645, 0.4984, 0.9936], ["Si", 0.4697, 0.2746, 0.9974], ["Ge", 0.7662, 0.0273, 0.9922], ["Si", 0.4745, 0.7832, 0.0031], ["Ge", 0.773, 0.4906, 0.9974], ["O", 0.4304, 0.2463, 0.8594], ["Mg", 0.959, 0.3136, 0.8932], ["O", 0.0724, 0.9005, 0.7021], ["O", 0.0337, 0.7154, 0.6345], ["O", 0.2151, 0.8764, 0.6229], ["O", 0.3138, 0.3998, 0.5624], ["Mg", 0.9739, 0.5442, 0.6615], ["Ta", 0.0977, 0.0137, 0.6528], ["O", 0.0626, 0.7108, 0.7753], ["O", 0.1706, 0.5968, 0.8498], ["O", 0.5094, 0.8228, 0.7226], ["O", 0.7953, 0.0118, 0.5571], ["O", 0.9334, 0.7764, 0.5618], ["O", 0.6168, 0.7614, 0.5719], ["Ta", 0.6474, 0.2174, 0.9197], ["O", 0.1191, 0.6674, 0.9728], ["Mg", 0.9676, 0.9589, 0.557], ["Ta", 0.0123, 0.557, 0.8211], ["O", 0.8257, 0.8622, 0.8554], ["O", 0.2557, 0.5181, 0.9344], ["O", 0.0126, 0.1526, 0.6723], ["Mg", 0.3877, 0.0987, 0.8271], ["Ta", 0.5708, 0.433, 0.6437], ["O", 0.9655, 0.5244, 0.5922], ["O", 0.3803, 0.4691, 0.8555], ["O", 0.9089, 0.9637, 0.6325], ["O", 0.2871, 0.7673, 0.7945], ["O", 0.3329, 0.4905, 0.7648], ["O", 0.7777, 0.2751, 0.7534], ["O", 0.245, 0.0637, 0.6741], ["O", 0.4955, 0.3012, 0.6144], ["O", 0.6874, 0.1641, 0.9783], ["O", 0.305, 0.9558, 0.7536], ["O", 0.0277, 0.2236, 0.9446], ["Mg", 0.8969, 0.8007, 0.7952], ["O", 0.2956, 0.7671, 0.9017], ["Mg", 0.3119, 0.1515, 0.7265], ["O", 0.149, 0.5549, 0.6816], ["O", 0.2903, 0.0349, 0.8781], ["O", 0.3816, 0.3847, 0.9798], ["Ta", 0.5385, 0.7607, 0.6286], ["O", 0.0251, 0.554, 0.505], ["Mg", 0.2503, 0.9867, 0.5698], ["O", 0.8176, 0.0075, 0.937], ["Ta", 0.978, 0.0793, 0.8185], ["O", 0.5366, 0.2899, 0.7729], ["O", 0.2921, 0.2057, 0.7887], ["O", 0.8469, 0.6573, 0.6855], ["Mg", 0.3894, 0.9418, 0.6918], ["O", 0.6953, 0.7216, 0.4969], ["O", 0.6902, 0.4434, 0.8214], ["O", 0.1955, 0.6216, 0.5898], ["O", 0.0353, 0.9365, 0.7909], ["O", 0.5059, 0.6974, 0.8052], ["Ta", 0.7018, 0.7039, 0.7093], ["O", 0.6653, 0.5636, 0.7465], ["O", 0.7446, 0.7926, 0.7595], ["Mg", 0.4006, 0.9063, 0.9086], ["Mg", 0.6695, 0.9617, 0.8497], ["Mg", 0.4795, 0.1104, 0.633], ["O", 0.9868, 0.869, 0.97], ["O", 0.0541, 0.4382, 0.7829], ["Mg", 0.7138, 0.8747, 0.5306], ["O", 0.2434, 0.2685, 0.9104], ["O", 0.0338, 0.0086, 0.5005], ["Ta", 0.3898, 0.2564, 0.5539], ["Ta", 0.6491, 0.7156, 0.9216], ["O", 0.3663, 0.1069, 0.5841], ["Mg", 0.8733, 0.7915, 0.6366], ["Mg", 0.137, 0.2848, 0.7834], ["Ta", 0.6234, 0.5984, 0.5383], ["O", 0.8514, 0.8804, 0.4697], ["O", 0.9343, 0.3862, 0.6904], ["Mg", 0.6827, 0.6368, 0.8084], ["O", 0.1971, 0.0444, 0.9597], ["Ta", 0.1601, 0.8359, 0.7533], ["O", 0.4731, 0.9117, 0.6349], ["Mg", 0.8424, 0.4029, 0.5806], ["Ta", 0.2025, 0.7221, 0.6461], ["Ta", 0.0437, 0.6461, 0.56], ["Ta", 0.3964, 0.3591, 0.9012], ["Mg", 0.3952, 0.3466, 0.8041], ["O", 0.8187, 0.0741, 0.8201], ["O", 0.6932, 0.8138, 0.6567], ["O", 0.7235, 0.5456, 0.9469], ["O", 0.5715, 0.8539, 0.8986], ["Ta", 0.8007, 0.0983, 0.6174], ["O", 0.526, 0.548, 0.5872], ["O", 0.5709, 0.379, 0.9106], ["O", 0.5823, 0.9845, 0.5029], ["O", 0.1694, 0.7543, 0.5172], ["Ta", 0.4452, 0.8364, 0.7791], ["O", 0.0007, 0.1795, 0.7642], ["Mg", 0.6484, 0.1236, 0.5378], ["O", 0.6051, 0.3646, 0.6989], ["O", 0.5188, 0.5429, 0.4946], ["O", 0.3805, 0.4652, 0.6629], ["O", 0.7735, 0.1555, 0.6809], ["O", 0.7243, 0.4353, 0.625], ["O", 0.6152, 0.0987, 0.882], ["O", 0.637, 0.1026, 0.6055], ["O", 0.888, 0.3689, 0.4754], ["O", 0.0226, 0.0117, 0.8819], ["O", 0.4762, 0.2072, 0.9497], ["O", 0.8619, 0.2314, 0.5913], ["Ta", 0.9094, 0.238, 0.711], ["O", 0.6618, 0.6271, 0.8717], ["O", 0.5333, 0.251, 0.5241], ["Mg", 0.6133, 0.1887, 0.7155], ["O", 0.3854, 0.8873, 0.9789], ["Ta", 0.6638, 0.3948, 0.7649], ["O", 0.0961, 0.0418, 0.5906], ["O", 0.5799, 0.6187, 0.6677], ["O", 0.2727, 0.1971, 0.5093], ["O", 0.0644, 0.2118, 0.8504], ["O", 0.2535, 0.7583, 0.7055], ["O", 0.8645, 0.6304, 0.8094], ["Ta", 0.1644, 0.1209, 0.9056], ["Mg", 0.7273, 0.4626, 0.8858], ["Mg", 0.3395, 0.6072, 0.8169], ["O", 0.7869, 0.2919, 0.8981], ["O", 0.3751, 0.6942, 0.6293], ["O", 0.2138, 0.3067, 0.7152], ["O", 0.5084, 0.9641, 0.8132], ["O", 0.887, 0.3809, 0.9807], ["O", 0.9565, 0.4748, 0.8706], ["O", 0.7476, 0.4982, 0.538], ["O", 0.0305, 0.7525, 0.8946], ["Mg", 0.3467, 0.5326, 0.5984], ["O", 0.3687, 0.8817, 0.4827], ["O", 0.7959, 0.775, 0.9388], ["Ta", 0.2691, 0.4601, 0.7081], ["Ta", 0.1742, 0.6636, 0.9083], ["Ta", 0.9137, 0.8809, 0.9088], ["O", 0.4705, 0.107, 0.6981], ["O", 0.3681, 0.3822, 0.4632], ["O", 0.5244, 0.6925, 0.9655]]}, "structure_after_r2scan": {"lattice_angstrom": [[11.106, 0.0, 0.0], [0.0, 11.106, 0.0], [0.0, 0.0, 30.366]], "sites_fractional": [["Si", 0.9746, 0.9723, 0.4573], ["Ge", 0.2666, 0.2697, 0.452], ["Si", 0.975, 0.4627, 0.4601], ["Ge", 0.2597, 0.7654, 0.4627], ["Si", 0.4854, 0.9642, 0.4632], ["Ge", 0.758, 0.2558, 0.4673], ["Si", 0.4754, 0.4807, 0.4541], ["Ge", 0.7549, 0.7668, 0.4553], ["Si", 0.1124, 0.3705, 0.4106], ["Ge", 0.3882, 0.1172, 0.4154], ["Si", 0.1204, 0.8719, 0.4114], ["Ge", 0.3726, 0.6287, 0.4107], ["Si", 0.6265, 0.3689, 0.4135], ["Ge", 0.8714, 0.1276, 0.4128], ["Si", 0.6136, 0.8724, 0.4099], ["Ge", 0.8772, 0.6153, 0.4156], ["Si", 0.9982, 0.2434, 0.3656], ["Ge", 0.2484, 0.0009, 0.368], ["Si", 0.0006, 0.744, 0.3678], ["Ge", 0.2417, 0.5001, 0.367], ["Si", 0.5047, 0.2471, 0.3677], ["Ge", 0.7444, 0.0009, 0.3671], ["Si", 0.4989, 0.747, 0.3649], ["Ge", 0.7439, 0.4993, 0.3674], ["Si", 0.1223, 0.125, 0.32], ["Ge", 0.3778, 0.375, 0.32], ["Si", 0.1223, 0.625, 0.32], ["Ge", 0.3778, 0.875, 0.32], ["Si", 0.6223, 0.125, 0.32], ["Ge", 0.8778, 0.375, 0.32], ["Si", 0.6223, 0.625, 0.32], ["Ge", 0.8778, 0.875, 0.32], ["Si", 0.0027, 0.0, 0.2743], ["Ge", 0.2472, 0.25, 0.2743], ["Si", 0.0027, 0.5, 0.2743], ["Ge", 0.2472, 0.75, 0.2743], ["Si", 0.5027, 0.0, 0.2743], ["Ge", 0.7472, 0.25, 0.2743], ["Si", 0.5027, 0.5, 0.2743], ["Ge", 0.7472, 0.75, 0.2743], ["Si", 0.1223, 0.375, 0.2286], ["Ge", 0.3778, 0.125, 0.2286], ["Si", 0.1223, 0.875, 0.2286], ["Ge", 0.3778, 0.625, 0.2286], ["Si", 0.6223, 0.375, 0.2286], ["Ge", 0.8778, 0.125, 0.2286], ["Si", 0.6223, 0.875, 0.2286], ["Ge", 0.8778, 0.625, 0.2286], ["Si", 0.0027, 0.25, 0.1829], ["Ge", 0.2472, 0.0, 0.1829], ["Si", 0.0027, 0.75, 0.1829], ["Ge", 0.2472, 0.5, 0.1829], ["Si", 0.5027, 0.25, 0.1829], ["Ge", 0.7472, 0.0, 0.1829], ["Si", 0.5027, 0.75, 0.1829], ["Ge", 0.7472, 0.5, 0.1829], ["Si", 0.1223, 0.125, 0.1372], ["Ge", 0.3778, 0.375, 0.1372], ["Si", 0.1223, 0.625, 0.1372], ["Ge", 0.3778, 0.875, 0.1372], ["Si", 0.6223, 0.125, 0.1372], ["Ge", 0.8778, 0.375, 0.1372], ["Si", 0.6223, 0.625, 0.1372], ["Ge", 0.8778, 0.875, 0.1372], ["Si", 0.0046, 0.0027, 0.0924], ["Ge", 0.2419, 0.2525, 0.0911], ["Si", 0.0021, 0.5035, 0.0895], ["Ge", 0.2495, 0.7445, 0.0952], ["Si", 0.5058, 0.0023, 0.0908], ["Ge", 0.7472, 0.2471, 0.0892], ["Si", 0.505, 0.5002, 0.0896], ["Ge", 0.7454, 0.7515, 0.0891], ["Si", 0.1204, 0.3765, 0.042], ["Ge", 0.3787, 0.1307, 0.0477], ["Si", 0.1284, 0.8713, 0.0529], ["Ge", 0.3738, 0.6291, 0.0465], ["Si", 0.6193, 0.3703, 0.0415], ["Ge", 0.8913, 0.1281, 0.0441], ["Si", 0.6251, 0.8831, 0.0416], ["Ge", 0.8805, 0.6321, 0.0427], ["Si", 0.982, 0.2731, 0.9952], ["Ge", 0.2665, 0.9799, 0.0076], ["Si", 0.0174, 0.7614, 0.0033], ["Ge", 0.2642, 0.4894, 0.9971], ["Si", 0.4682, 0.268, 0.9981], ["Ge", 0.7557, 0.0206, 0.9958], ["Si", 0.4713, 0.7778, 0.0038], ["Ge", 0.7671, 0.4848, 0.9986], ["O", 0.4147, 0.2367, 0.8573], ["Mg", 0.955, 0.3033, 0.8969], ["O", 0.0635, 0.891, 0.7113], ["O", 0.029, 0.7531, 0.6379], ["O", 0.2331, 0.8737, 0.6511], ["O", 0.2915, 0.3996, 0.5751], ["Mg", 0.9499, 0.5117, 0.659], ["Ta", 0.0851, 0.9974, 0.6599], ["O", 0.0485, 0.6977, 0.7865], ["O", 0.1573, 0.586, 0.856], ["O", 0.481, 0.8223, 0.7129], ["O", 0.8164, 0.9737, 0.5635], ["O", 0.9791, 0.754, 0.548], ["O", 0.5955, 0.7617, 0.5855], ["Ta", 0.6453, 0.1975, 0.9222], ["O", 0.1082, 0.6735, 0.9767], ["Mg", 0.9873, 0.9322, 0.5542], ["Ta", 0.9965, 0.5472, 0.8284], ["O", 0.808, 0.8519, 0.8595], ["O", 0.2397, 0.5158, 0.9401], ["O", 0.0036, 0.1479, 0.6757], ["Mg", 0.3719, 0.0929, 0.823], ["Ta", 0.59, 0.4336, 0.6462], ["O", 0.9788, 0.5195, 0.5904], ["O", 0.3753, 0.4653, 0.861], ["O", 0.9039, 0.9709, 0.6418], ["O", 0.2808, 0.7675, 0.8022], ["O", 0.3103, 0.4939, 0.7718], ["O", 0.7489, 0.2274, 0.7539], ["O", 0.2227, 0.0844, 0.6771], ["O", 0.518, 0.3016, 0.6197], ["O", 0.6697, 0.1548, 0.9842], ["O", 0.2904, 0.9314, 0.751], ["O", 0.0257, 0.2163, 0.9487], ["Mg", 0.8854, 0.7912, 0.802], ["O", 0.2841, 0.7616, 0.9054], ["Mg", 0.3074, 0.1911, 0.7189], ["O", 0.1255, 0.5409, 0.673], ["O", 0.2791, 0.0286, 0.8763], ["O", 0.3815, 0.3808, 0.981], ["Ta", 0.5218, 0.7775, 0.6453], ["O", 0.045, 0.5213, 0.5009], ["Mg", 0.2834, 0.9684, 0.5969], ["O", 0.7958, 0.0057, 0.9391], ["Ta", 0.9692, 0.0723, 0.8212], ["O", 0.5173, 0.3021, 0.774], ["O", 0.2794, 0.2031, 0.7844], ["O", 0.8571, 0.6461, 0.6888], ["Mg", 0.3611, 0.9626, 0.6902], ["O", 0.6828, 0.753, 0.5079], ["O", 0.7029, 0.4159, 0.824], ["O", 0.2024, 0.6336, 0.5944], ["O", 0.0279, 0.9254, 0.7973], ["O", 0.4964, 0.6899, 0.7991], ["Ta", 0.7105, 0.6809, 0.7133], ["O", 0.6719, 0.5447, 0.7507], ["O", 0.7368, 0.7782, 0.763], ["Mg", 0.3901, 0.9005, 0.9078], ["Mg", 0.656, 0.9535, 0.8491], ["Mg", 0.4877, 0.1244, 0.6295], ["O", 0.9624, 0.8698, 0.9748], ["O", 0.0304, 0.4265, 0.7905], ["Mg", 0.6628, 0.8997, 0.5482], ["O", 0.2394, 0.2585, 0.9136], ["O", 0.0402, 0.0113, 0.5007], ["Ta", 0.3497, 0.2624, 0.5514], ["Ta", 0.6373, 0.7033, 0.9204], ["O", 0.3545, 0.1226, 0.586], ["Mg", 0.8683, 0.8041, 0.6526], ["Mg", 0.1226, 0.2829, 0.7775], ["Ta", 0.6143, 0.612, 0.5453], ["O", 0.8619, 0.8823, 0.4669], ["O", 0.9099, 0.374, 0.699], ["Mg", 0.6708, 0.6257, 0.8102], ["O", 0.193, 0.0306, 0.9597], ["Ta", 0.148, 0.8161, 0.7608], ["O", 0.4535, 0.9299, 0.6312], ["Mg", 0.8455, 0.4051, 0.5761], ["Ta", 0.1816, 0.7085, 0.6528], ["Ta", 0.0702, 0.6219, 0.5524], ["Ta", 0.394, 0.3426, 0.9019], ["Mg", 0.3747, 0.348, 0.8055], ["O", 0.8106, 0.062, 0.824], ["O", 0.6913, 0.8143, 0.6684], ["O", 0.7147, 0.5353, 0.9478], ["O", 0.5573, 0.8389, 0.8962], ["Ta", 0.7979, 0.0905, 0.6115], ["O", 0.524, 0.5342, 0.5899], ["O", 0.5706, 0.3565, 0.91], ["O", 0.5669, 0.0054, 0.505], ["O", 0.2057, 0.707, 0.5113], ["Ta", 0.4317, 0.8298, 0.7745], ["O", 0.9844, 0.17, 0.7669], ["Mg", 0.6211, 0.1596, 0.5342], ["O", 0.6184, 0.3604, 0.7005], ["O", 0.5221, 0.5565, 0.4963], ["O", 0.3777, 0.4668, 0.6726], ["O", 0.7587, 0.1501, 0.6733], ["O", 0.7474, 0.4411, 0.6284], ["O", 0.5981, 0.0862, 0.8831], ["O", 0.6331, 0.0817, 0.5938], ["O", 0.8776, 0.3665, 0.4784], ["O", 0.0096, 0.0023, 0.8864], ["O", 0.4682, 0.1982, 0.9506], ["O", 0.8476, 0.2262, 0.583], ["Ta", 0.8897, 0.2193, 0.7123], ["O", 0.6406, 0.6053, 0.8723], ["O", 0.4964, 0.2727, 0.5241], ["Mg", 0.6104, 0.1818, 0.7115], ["O", 0.3829, 0.8823, 0.9804], ["Ta", 0.6633, 0.3733, 0.7681], ["O", 0.109, 0.9925, 0.5969], ["O", 0.5861, 0.6125, 0.6715], ["O", 0.2364, 0.2224, 0.5062], ["O", 0.0572, 0.2003, 0.855], ["O", 0.2208, 0.6967, 0.718], ["O", 0.8497, 0.6235, 0.8178], ["Ta", 0.157, 0.1124, 0.9064], ["Mg", 0.7281, 0.4471, 0.8878], ["Mg", 0.3305, 0.605, 0.8228], ["O", 0.7855, 0.2709, 0.9023], ["O", 0.3744, 0.6943, 0.6403], ["O", 0.1953, 0.3325, 0.718], ["O", 0.496, 0.9567, 0.808], ["O", 0.8833, 0.3764, 0.9831], ["O", 0.9394, 0.468, 0.8792], ["O", 0.7462, 0.5225, 0.5426], ["O", 0.0159, 0.749, 0.8995], ["Mg", 0.3506, 0.5306, 0.609], ["O", 0.3766, 0.8745, 0.4789], ["O", 0.7801, 0.7664, 0.9409], ["Ta", 0.2544, 0.4856, 0.7126], ["Ta", 0.1616, 0.6598, 0.913], ["Ta", 0.8984, 0.8754, 0.9119], ["O", 0.4591, 0.1169, 0.6946], ["O", 0.3598, 0.3981, 0.4647], ["O", 0.518, 0.6858, 0.9662]]}, "definitions": "The barrier for holes is the channel's valence edge less the insulator's, and that for electrons is the insulator's conduction edge less the channel's. By our own rule, the glass's valence edge passes over one filled level for every 20 anions, which in oxides usually puts it 0.2 to 0.7 eV under the highest, and with nitrogen can put it further. Its conduction edge passes over up to as many empty levels that are spread over fewer than ten atoms.", "run_times": ["r²SCAN and HSE06 on the channel's crystal in our DFT code (8 atoms): 40 s on 16 vCPUs (AMD EPYC).", "melt, quench and vibrations of the glass with PET-MAD, 6 runs (110 atoms): 1,496 to 3,610 s each on 4 vCPUs (AMD EPYC).", "r²SCAN relaxation of the glass in our DFT code, 6 runs (110 atoms): 138 to 618 s each on 16 vCPUs (AMD EPYC, Intel Xeon).", "levels of the glass in our DFT code, once with HSE06 and twice with dielectric-dependent PBE0, 6 runs (110 atoms): 251 to 332 s each on 16 vCPUs (AMD EPYC).", "melt and quench of the insulator on the channel with PET-MAD, 10 runs (225 atoms): 567 to 3,404 s each on 16 vCPUs (AMD EPYC, Intel Xeon).", "r²SCAN relaxation of the stack in our DFT code, 10 runs (225 atoms): 135 to 508 s each on 16 vCPUs (AMD EPYC, Intel Xeon)."]}